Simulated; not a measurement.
{"material": "amorphous Zn₇₇W₁₄Ga₉ oxide", "nominal_atomic_percent": {"Ga": 3.87, "O": 56.99, "W": 6.02, "Zn": 33.12}, "how_its_cells_were_made": "The learned potential PET-MAD-S 1.6 cooled 6 melts of about 100 atoms (starting temperature 2100 to 2700 K) at 47 to 59 K/ps, with its pressure corrected to DFT's, to 45% of their starting temperature, and then to 300 K in a few ps. VASP, in r²SCAN+rVV10 without spin, then relaxed each glass's atoms and volume at 0 K. Springs kept the hot anions from pairing. So fast a quench leaves more disorder than a real glass has, and the composition may really crystallise or unmix.", "cell": "Number 5 of 6. One cell's values scatter about the glass's.", "atoms_in_the_cell": {"Ga": 4, "O": 57, "W": 6, "Zn": 33}, "structure": {"method": "A learned potential's quench, last relaxed in r²SCAN+rVV10 by our DFT code.", "cubic_cell_side_angstrom": 10.752, "positions_angstrom": {"Ga": [[1.57, 1.42, 9.46], [7.37, 1.73, 1.17], [9.42, 1.28, 9.61], [9.1, 8.95, 8.89]], "O": [[3.54, 9.31, 0.83], [1.91, 5.83, 3.65], [2.17, 1.26, 4.61], [7.03, 1.49, 4.44], [3.51, 8.59, 4.89], [1.81, 7.07, 7.08], [5.9, 7.53, 10.5], [4.59, 3.07, 5.86], [4.51, 6.75, 2.67], [0.15, 10.35, 0.9], [7.01, 9.1, 4.6], [6.39, 4.42, 3.11], [7.6, 5.42, 0.21], [10.09, 4.87, 6.64], [3.53, 4.77, 7.93], [7.0, 4.04, 6.29], [0.12, 1.99, 10.49], [3.37, 0.59, 7.03], [7.33, 6.54, 5.05], [8.55, 3.09, 1.09], [4.55, 0.58, 3.49], [10.05, 5.48, 2.25], [7.91, 0.67, 10.46], [9.59, 2.06, 6.0], [0.99, 4.95, 8.94], [4.34, 8.56, 7.82], [8.87, 2.88, 8.74], [9.14, 3.2, 3.89], [9.38, 8.98, 2.97], [7.71, 6.96, 2.53], [2.89, 2.55, 9.76], [9.7, 7.44, 5.02], [1.72, 3.82, 5.68], [0.8, 9.8, 5.7], [6.23, 9.64, 1.7], [4.5, 4.4, 0.02], [5.56, 1.98, 1.13], [8.88, 8.64, 10.65], [10.07, 7.71, 8.05], [10.51, 0.87, 3.37], [7.4, 9.08, 8.09], [1.82, 5.3, 0.81], [4.98, 0.39, 9.59], [1.26, 7.88, 10.57], [3.71, 3.37, 3.14], [6.07, 5.88, 8.11], [0.86, 1.89, 7.78], [4.56, 5.68, 5.66], [8.99, 10.6, 5.29], [6.84, 0.86, 7.21], [5.59, 3.1, 8.35], [1.03, 3.22, 2.62], [2.02, 10.42, 9.76], [2.38, 0.97, 1.72], [1.57, 8.82, 2.52], [9.73, 10.66, 8.45], [8.17, 0.65, 2.45]], "W": [[5.17, 4.53, 7.26], [3.16, 1.61, 3.18], [8.92, 1.38, 4.21], [1.0, 4.98, 2.32], [1.69, 9.35, 0.68], [8.29, 7.89, 4.0]], "Zn": [[5.11, 8.06, 1.45], [3.24, 4.57, 4.7], [2.95, 7.66, 3.35], [0.27, 8.02, 6.36], [10.59, 3.62, 8.12], [2.76, 10.09, 5.68], [1.56, 5.21, 7.0], [5.77, 5.64, 10.22], [4.98, 10.71, 0.73], [4.76, 2.41, 10.05], [2.37, 2.19, 6.52], [5.9, 7.91, 8.6], [8.42, 4.02, 10.15], [8.16, 4.7, 2.21], [5.73, 6.16, 4.01], [6.21, 3.24, 4.61], [8.4, 5.45, 6.15], [3.61, 10.07, 8.65], [10.57, 3.64, 5.2], [7.45, 9.98, 6.33], [0.78, 6.88, 8.96], [7.74, 7.32, 0.54], [6.38, 10.55, 3.37], [8.89, 9.93, 1.29], [3.63, 7.45, 6.44], [10.55, 0.42, 6.73], [2.63, 4.44, 9.93], [5.06, 4.03, 1.78], [6.75, 0.0, 9.01], [0.3, 9.71, 3.78], [7.92, 2.48, 7.04], [5.07, 1.45, 6.96], [0.3, 1.57, 1.62]]}}, "density": {"method": "The volume that VASP's r²SCAN+rVV10 gave after the learned potential's quench.", "known_error": "It was 4% from the measured density (root mean square) in 45 oxide glasses and dense films.", "g_per_cm3": 5.95}, "thermal_conductivity": {"method": "Calculated by the harmonic theory of Allen and Feldman, in r²SCAN+rVV10 without spin, by our plane-wave PAW DFT code. That relaxed the cell's atoms again at its volume, to 0.003 eV/Å, and found its force constants by perturbation theory, at 500 eV and Γ. They were interpolated to 4×4×4 wavevectors, with the long-ranged forces of the Born charges. A mode's diffusivity sums its couplings to the others by the heat flux, and we gave that sum's delta function a Gaussian's standard deviation of 0.95 meV, which is four spacings of the lower half of the modes. The modes have Bose–Einstein statistics, and the structure is frozen at every temperature. Anharmonicity, the long free paths of sound waves, any electrons' heat and a film's interfaces are left out.", "known_error": "It usually reads low, and it failed its check on films. For about 55 bulk oxide glasses at room temperature, it gave a median 0.8 of the measured value, and 0.65 to 1.1 for eight in ten. About a quarter of those were measured as diffusivities, which we multiplied by our own heat capacities. For 19 oxide and nitride films the median was 0.8 too, but that range was 0.5 to 1.6, and it predicted the changes between one laboratory's films no better than assuming none. In–Zn and In–Ga–Zn oxides read 0.45 to 0.75, and no oxide of Hf or Zr could be checked. Other temperatures are nearly unchecked, and the cold values can be much lower still, as Si₃N₄'s was at 100 K.", "at_300_k_w_per_m_k": 0.654, "along_x_y_and_z_at_300_k_w_per_m_k": [0.66, 0.629, 0.673], "by_temperature_w_per_m_k": {"100 K": 0.405, "150 K": 0.508, "200 K": 0.575, "250 K": 0.622, "300 K": 0.654, "400 K": 0.694, "500 K": 0.715, "600 K": 0.729}}, "dielectric_response": {"method": "Perturbation theory in r²SCAN+rVV10 by our DFT code, on a shifted 2×2×2 mesh, with the ions' part from the harmonic modes at Γ. One soft mode can dominate that part in a cell.", "known_error": "These weren't themselves checked against measurements. In 356 oxide cells both constants were a median 2% above those of a method in VASP, whose static constant erred by about 25% against measured oxides. That one was 1.6 to 1.8 times too high for five of nine films with much La or Zr, and only 0.4 to 0.6 of the four highest measured constants, those of Nb₂O₅, SrTa₂O₆, LaLuO₃ and a bismuth borate.", "electronic_dielectric_constant": 4.05, "static_dielectric_constant": 13.6, "mean_born_charges_e": {"Ga": 2.81, "O": -2.02, "W": 5.37, "Zn": 2.17}}, "run_times": ["r²SCAN+rVV10 relaxation, perturbation theory with a field and Allen–Feldman sums in our DFT code (100 atoms): 531 s on 16 vCPUs (AMD EPYC)."]}